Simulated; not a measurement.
{"formula": "ScMgPtAu", "space_group": "F-43m", "property": "plasma frequency and Fermi velocity", "method": {"name": "r²SCAN", "program": "The DFT code and BoltzTraP2 26.3.1", "known_error": "In our tests on 28 metals, its plasma frequencies missed the measured ones by 13% in the median and were mostly too high, most of all in the magnets Fe and FeSn, at 1.7 and 2.6 times the measured."}, "notes": ["BoltzTraP2 interpolated the bands from 256 irreducible k-points. The sums over the Fermi surface are at 300 K, without spin–orbit coupling. The plasma frequency is Drude's, unscreened. All electrons are taken to have one mean free path λ, which isn't calculated. Correlations that make electrons heavier are left out."], "values": {"plasma_frequency_eV": 7.15, "rms_fermi_velocity_1e5_m_per_s": 8.71, "resistivity_times_mean_free_path_1e-16_ohm_m2": 8.56}, "structure": {"cell": {"a": 6.542}, "sites": [["Sc", "4a", 0, 0, 0], ["Mg", "4b", 0.5, 0.5, 0.5], ["Pt", "4c", 0.25, 0.25, 0.25], ["Au", "4d", 0.75, 0.75, 0.75]], "relaxed_in": "r²SCAN", "starting_structure": "a calculated one from the Open Quantum Materials Database"}, "ground_state": {"method": "r²SCAN", "program": "dft", "energy_above_hull_meV_per_atom": 22, "magnetic_order": "none"}, "notes_on_the_results": {"notes": ["On their own k-mesh, these sums have 0.45 states per eV and atom at the Fermi level."]}, "run_times": {"this_property": ["r²SCAN single point with band energies, 5 runs (4 atoms, 9×9×9 k-mesh): from 7 s (bands at 45 k-points) to 18 s (bands at 320 k-points) on 4 vCPUs (AMD EPYC), summing to 55 s.", "BoltzTraP2, band interpolation and Boltzmann transport, 3 runs (4 atoms, 4 bands): from 10 s (45 irreducible k-points) to 11 s (256 irreducible k-points) on 4 vCPUs (Intel Xeon), summing to 32 s.", "Together these used 5.8 vCPU-minutes."]}}